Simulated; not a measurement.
{"molecule": "SeCl(NiPr2)", "what": "The cross section and rate for the ionisation of chloro(diisopropylamido)selenium by electrons, with its polarisability, in the gas", "formula": "C6H14ClNSe", "ligands": {"NiPr2": "diisopropylamido"}, "about": "Each species is calculated as one molecule in vacuum, in its lowest form found. Molecules are chosen to fill series, and some have never been made.", "series": ["The ions of MCl(NiPr2), in the gas", "The ions of Se(NiPr2)X, in the gas", "The ions of SeClX, in the gas"], "method": {"structure": "The lowest form found of the neutral, a singlet, from starts that the learned potential OrbMol-v2 proposed. It was relaxed in ωB97X-D3(BJ), in PySCF.", "cross_section": "The binary-encounter-Bethe (BEB) model of Kim and Rudd (Phys. Rev. A 50, 3954), a formula with no fitted constant, on the binding and kinetic energies of Hartree–Fock orbitals from PySCF 2.15.1. Those are in def2-TZVP. The level with the largest share (94%) of the orbital that ωB97X-D3(BJ)'s ion lacks is moved to ωB97M-V's vertical ionisation energy, as is any that lies above that, and the others keep Hartree–Fock's energies, which are often too deep. The rates depend strongly on those levels, so they're rougher than the peak. It's the total over all the ions that a collision gives, but leaves out excitation followed by autoionisation. Orbitals of like energies are listed together. Atoms beyond Ne have that basis uncontracted, and SBKJC core potentials, after Huo and Kim (Chem. Phys. Lett. 319, 576). Ionisation from those cores is left out.", "on_G₀W₀'s_levels": "The same sum, on ωB97X-D3(BJ)'s orbitals in that basis, with their binding energies from PySCF's G₀W₀ (density-fitted, by analytic continuation), and with no level moved. Each estimates a band of the photoelectron spectrum, without spin–orbit coupling, though beyond about 20 eV a real band often breaks up into satellites. Levels that DFT puts deeper than 40 eV only keep DFT's energies, and are marked so. A level's make-up is Löwdin's, in the free atoms' orbitals.", "dipole_and_polarisability": "ωB97M-V without its VV10 term, in PySCF, with all electrons in x2c-TZVPPall and diffuse functions. The polarisability is the electronic part alone, from the dipole in small static fields."}, "checks_against_measurements": ["On 13 measured peak cross sections of main-group molecules (etchants, CO2 and halides of Si, Ga, Ge and Sn), BEB on Hartree–Fock's levels is off by a mean of 1.54 Å² (20.6%), and it misses the limits that were set beforehand (20% in values, 50% in their differences, and 85% of those with the right sign). Its mean signed error is -9.8%, and its largest is 3.71 Å². Its differences between related molecules are 38% off, and 10 of the 11 that are clearly not zero have the right sign. On those 13, BEB on G₀W₀'s levels is off by 22.7%, and misses the limits too. On 7 more (alcohols, oxides of nitrogen and C2H2), which are too few to judge, the two are off by 12.5% and 20.6%, or 16.1% and 19.5% with a rough value for SiMe4.", "The rates, and the cross sections away from the peak, aren't checked.", "On 240 measured photoelectron bands up to 20 eV, of 50 small closed-shell molecules with no metal (matched in order), G₀W₀ is off by a mean of 0.24 eV (1.6%) and at most 1.0 eV, which passes the limit of 3% that was set beforehand. On 58 measured first bands of closed shells, many with heavy atoms, G₀W₀ is off by a mean of 0.15 eV (1.3%) and at most 0.5 eV, which passes the limit of 3% that was set beforehand. Radicals' aren't checked.", "On 16 measured polarisabilities (of hydrides, halides, three metallocenes and OsO4), ωB97M-V is off by a mean of 0.31 Å³ (3.6%), which passes the limit of 6% that was set beforehand, as do its trends. It had no case like this one, so this counts as unchecked."], "vertical_ionisation_energy_eV": {"ωB97M-V": 8.48, "PBE0-D3(BJ)": 8.29, "r²SCAN-D4": 8.15, "B2GP-PLYP-D3(BJ)": 8.37}, "Hartree–Fock_orbitals_[binding_eV,kinetic_eV,electrons]": [[9.2, 21.6, 2, "moved to the ionisation energy"], [10.2, 43.2, 2], [11.6, 27.8, 2], [12.6, 23.5, 2], [13.0, 28.2, 2], [13.2, 31.4, 4], [13.4, 28.7, 2], [14.1, 31.0, 4], [14.8, 27.8, 6], [15.4, 28.3, 2], [16.2, 26.9, 4], [16.7, 29.2, 2], [17.4, 28.3, 2], [18.3, 27.1, 2], [20.1, 32.7, 2], [22.6, 35.5, 2], [24.0, 25.7, 2], [25.6, 35.0, 4], [27.7, 33.8, 2], [29.2, 36.0, 2], [29.4, 16.1, 2], [33.9, 42.2, 2], [305.8, 435.9, 12], [424.2, 601.9, 2]], "BEB_cross_section_Å²": {"10 eV": 0.38, "12 eV": 1.1, "15 eV": 3.17, "20 eV": 8.55, "30 eV": 16.5, "50 eV": 23.1, "70 eV": 24.5, "100 eV": 23.7, "200 eV": 18.7, "500 eV": 10.8, "1000 eV": 6.54}, "its_peak": {"eV": 73, "Å²": 24.5}, "BEB_rate_coefficient_for_Maxwellian_electrons_m³_per_s": {"kT = 2 eV": {"value": 6.6e-16, "with_the_methods'_highest_and_lowest_ionisation_energies": [6.6e-16, 7.7e-16]}, "kT = 3 eV": {"value": 4.9e-15, "with_the_methods'_highest_and_lowest_ionisation_energies": [4.9e-15, 5.3e-15]}, "kT = 5 eV": {"value": 3.1e-14, "with_the_methods'_highest_and_lowest_ionisation_energies": [3.1e-14, 3.3e-14]}, "kT = 10 eV": {"value": 1.7e-13, "with_the_methods'_highest_and_lowest_ionisation_energies": [1.7e-13, 1.7e-13]}}, "on_G₀W₀'s_levels": {"G₀W₀_levels_[binding_eV,kinetic_eV,electrons,make-up]": [[8.6, 22.3, 2, "72% Se 4p, 21% Cl 3p"], [9.1, 44.3, 2, "57% N 2p"], [10.8, 28.1, 2, "69% Cl 3p"], [11.6, 23.2, 2, "71% Cl 3p"], [12.2, 31.1, 4, "44% C 2p, 30% H 1s"], [12.5, 27.3, 2, "36% C 2p, 26% Cl 3p"], [12.5, 33.9, 2, "69% C 2p, 26% H 1s"], [13.2, 31.0, 4, "49% C 2p, 30% H 1s"], [13.9, 28.4, 6, "53% C 2p, 33% H 1s"], [14.4, 29.0, 2, "70% C 2p, 26% H 1s"], [15.1, 28.1, 6, "56% C 2p, 22% H 1s"], [16.0, 29.3, 2, "53% C 2p"], [16.8, 28.2, 2, "57% C 2p"], [18.1, 33.3, 2, "33% C 2p, 24% H 1s"], [20.2, 36.5, 2, "29% C 2s, 26% H 1s"], [21.2, 27.6, 2, "31% Se 4s"], [22.6, 35.8, 4, "48% C 2s, 33% H 1s"], [23.9, 32.7, 2, "32% C 2s"], [25.0, 16.9, 2, "58% Cl 3s"], [25.3, 37.1, 2, "60% C 2s, 20% H 1s"], [28.7, 41.9, 2, "41% N 2s, 23% C 2s"], [279.9, 435.5, 12, "99% C 1s", "DFT's"], [393.1, 601.4, 2, "100% N 1s", "DFT's"]], "BEB_cross_section_Å²": {"10 eV": 0.452, "12 eV": 1.38, "15 eV": 4.37, "20 eV": 10.7, "30 eV": 19.7, "50 eV": 26.6, "70 eV": 27.8, "100 eV": 26.7, "200 eV": 20.7, "500 eV": 11.9, "1000 eV": 7.18}, "its_peak": {"eV": 70, "Å²": 27.8}, "BEB_rate_coefficient_for_Maxwellian_electrons_m³_per_s": {"kT = 2 eV": 8.4e-16, "kT = 3 eV": 6.3e-15, "kT = 5 eV": 3.9e-14, "kT = 10 eV": 2e-13}, "agreement": "Its first level, at 8.60 eV, is 1% above ωB97M-V's vertical ionisation energy. Its peak is 13% above that on Hartree–Fock's levels, and its rate at kT = 3 eV is 28% above theirs."}, "in_ωB97M-V": {"dipole_moment_D": 3.28, "mean_polarisability_Å³": 18.8}, "atoms_in_ωB97X-D3(BJ)_Å": "Se 0.000 0.000 0.000; Cl -0.260 2.148 -0.521; C 2.850 0.793 -1.389; C 2.772 -0.309 -0.333; C 2.723 -1.700 -0.963; N 1.646 -0.132 0.609; C 1.942 0.327 1.981; C 2.741 -0.728 2.747; C 2.616 1.701 2.004; H 1.972 0.758 -2.053; H 3.752 0.659 -2.006; H 2.884 1.790 -0.928; H 3.680 -0.251 0.288; H 2.720 -2.480 -0.187; H 3.593 -1.860 -1.620; H 1.812 -1.812 -1.571; H 0.959 0.423 2.464; H 2.863 -0.418 3.797; H 2.222 -1.698 2.729; H 3.750 -0.867 2.326; H 3.617 1.669 1.544; H 2.741 2.042 3.044; H 2.007 2.442 1.466", "run_times": ["ωB97X-D3(BJ) relaxations of a neutral species, with its vibrations, and its single points in four functionals and with spin–orbit coupling, and its ions at that structure, its Hartree–Fock orbitals and its dipole in small fields, in PySCF (23 atoms): 1,743 s on 8 vCPUs (AMD EPYC).", "ωB97X-D3(BJ) single points of a neutral and its cation, with the neutral's Hartree–Fock orbitals and G0W0 levels, in PySCF (23 atoms): 310 s on 8 vCPUs (Intel Xeon)."]}